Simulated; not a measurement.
{"material": "amorphous Ba₀.₇Sr₀.₃O₁ on 4H-SiC", "family": "amorphous insulators on GaN and silicon carbide", "design": {"channel": "4H-SiC", "host": "Ba", "guest": "Sr", "share": 0.3, "nitrogen": 0}, "what": "one cell of amorphous Ba₀.₇Sr₀.₃O₁", "formula": "Ba32Sr14O46", "method": "Quenched from the melt with the learned potential PET-MAD, which also gave the vibrations, and relaxed with its cell in r²SCAN (our DFT code). The gap with vibrations is from one snapshot, so its difference from the gap at rest is noisy. A gap is at Γ. It passes over one filled level for every 20 anions, and up to as many empty ones that are spread over fewer than ten atoms. The optical permittivity is from r²SCAN in VASP.", "check_against_measurements": {"summary": "Barriers for holes were compared with 18 photoemission values from three groups, mostly of simple oxides on GaN. A change of insulator within one group's values was 0.63 eV off, against 1.03 eV for predicting no change, but among the metal oxides alone it was hardly better than predicting no change. Barriers for electrons failed the same check (1.6 eV off, no better than no change), and oxynitrides, the interface's own dipole and the other properties are unchecked.", "properties": {"barrier for holes": {"bar": "missed, with an error in a change of 0.63 eV, where 0.5 was allowed and predicting no change gives 1.03", "least_change_taken_as_resolved": "0.65 eV"}}, "failed": {"barrier for electrons": "an error in a change of 1.63 eV, against a bar of 0.50 and 1.60 for predicting no change"}}, "known_limit": "Against 12 measured cases on GaN and SiC, ten of this method's conduction edges were within about 0.8 eV, as often high as low. MgO's was about 3 eV too low, and that of an oxide of Al and Ti 1.5 eV too high. So a change in the barrier for electrons between insulators was no better than predicting none.", "caveats": ["By our own rule, a cell is partly crystallised if its cations' strongest Bragg peak is over half a perfect crystal's. Glassy ones have 0.15 to 0.4 of it, and some lie between.", "The hybrid's gaps of these glasses can miss those of real films by about 2 eV either way. Silica's is 9.9 eV against a measured 8.9 (Afanas'ev and Stesmans, 2000), and MgO's barriers on GaN are 2.3 eV for holes and 0.1 for electrons, against a measured 1.2 and 2.8 (Supardan and colleagues, 2019)."], "quench_ps": 13.8, "partly_crystallised": false, "gap_ev": {"r2scan": 2.211, "hse06": 3.06, "dielectric_dependent_pbe0": 4.032, "dielectric_dependent_pbe0_with_vibrations": 3.86}, "cations": {"Ba": {"anions_around": 4.594, "median_bond_angstrom": 2.63}, "Sr": {"anions_around": 5.143, "median_bond_angstrom": 2.522}}, "largest_force_left_ev_angstrom": 0.042, "structure_from_learned_potential": {"lattice_angstrom": [[13.119, 0.0, 0.0], [0.0, 13.119, 0.0], [0.0, 0.0, 13.119]], "sites_fractional": [["O", 0.2107, 0.2191, 0.7316], ["Sr", 0.4312, 0.6387, 0.3824], ["Sr", 0.224, 0.905, 0.5022], ["Ba", 0.5632, 0.1219, 0.4146], ["Sr", 0.8432, 0.2296, 0.6168], ["Ba", 0.1726, 0.585, 0.5504], ["Ba", 0.3292, 0.3685, 0.3898], ["Ba", 0.5855, 0.4191, 0.4362], ["O", 0.7335, 0.663, 0.2393], ["Sr", 0.6637, 0.0232, 0.142], ["O", 0.048, 0.1846, 0.202], ["O", 0.7757, 0.1082, 0.008], ["O", 0.3577, 0.525, 0.5113], ["Ba", 0.1405, 0.8608, 0.0333], ["Ba", 0.3853, 0.2557, 0.9327], ["O", 0.7275, 0.1266, 0.5075], ["O", 0.2082, 0.0843, 0.4729], ["O", 0.7939, 0.9144, 0.7903], ["O", 0.5136, 0.1047, 0.0538], ["Ba", 0.3123, 0.3752, 0.6879], ["Ba", 0.747, 0.5383, 0.6541], ["O", 0.3648, 0.4477, 0.8647], ["Sr", 0.2242, 0.1295, 0.1648], ["Sr", 0.1081, 0.0736, 0.6286], ["O", 0.1396, 0.4177, 0.4558], ["O", 0.4832, 0.481, 0.2806], ["O", 0.1546, 0.4912, 0.7198], ["Ba", 0.8911, 0.8055, 0.6334], ["O", 0.773, 0.8769, 0.5064], ["O", 0.9761, 0.1561, 0.7126], ["Ba", 0.1115, 0.2288, 0.3868], ["O", 0.2644, 0.1151, 0.9882], ["O", 0.9948, 0.2292, 0.9511], ["O", 0.3719, 0.8055, 0.4493], ["O", 0.4726, 0.193, 0.7834], ["Ba", 0.3933, 0.541, 0.1258], ["Ba", 0.8145, 0.2765, 0.312], ["O", 0.9414, 0.6153, 0.5732], ["O", 0.7988, 0.6677, 0.7897], ["O", 0.9423, 0.2389, 0.4599], ["Ba", 0.4633, 0.605, 0.6363], ["Sr", 0.6987, 0.0017, 0.6429], ["O", 0.3083, 0.2845, 0.2123], ["O", 0.051, 0.9559, 0.8684], ["Ba", 0.4222, 0.861, 0.6972], ["Ba", 0.7764, 0.6452, 0.4177], ["Ba", 0.5807, 0.8527, 0.4497], ["O", 0.5132, 0.8985, 0.8587], ["O", 0.8837, 0.4007, 0.6819], ["Ba", 0.6696, 0.7891, 0.8864], ["Ba", 0.9687, 0.58, 0.7689], ["Ba", 0.5839, 0.7509, 0.1561], ["O", 0.6261, 0.2731, 0.3095], ["Ba", 0.3925, 0.9739, 0.0071], ["Ba", 0.8422, 0.8302, 0.2014], ["Ba", 0.7732, 0.2874, 0.9686], ["O", 0.592, 0.6454, 0.4898], ["O", 0.5551, 0.5995, 0.0444], ["Ba", 0.8737, 0.0288, 0.4269], ["Sr", 0.9547, 0.4342, 0.5061], ["Ba", 0.6087, 0.072, 0.8822], ["Ba", 0.3664, 0.1199, 0.626], ["Sr", 0.3681, 0.8727, 0.2745], ["Ba", 0.5516, 0.4861, 0.8908], ["Ba", 0.6831, 0.4863, 0.1677], ["Ba", 0.5933, 0.269, 0.6674], ["Ba", 0.501, 0.2677, 0.1675], ["O", 0.5275, 0.9905, 0.581], ["O", 0.2644, 0.9619, 0.6797], ["Sr", 0.1321, 0.1184, 0.8739], ["Ba", 0.2369, 0.5989, 0.8549], ["O", 0.5774, 0.4593, 0.6893], ["O", 0.2593, 0.9475, 0.1539], ["Ba", 0.0293, 0.3387, 0.1016], ["O", 0.2932, 0.7068, 0.7169], ["O", 0.8193, 0.0259, 0.2494], ["O", 0.3933, 0.7049, 0.2122], ["O", 0.8437, 0.3634, 0.1317], ["Ba", 0.041, 0.3231, 0.7744], ["Sr", 0.1452, 0.8403, 0.7482], ["O", 0.0609, 0.8898, 0.5903], ["O", 0.4602, 0.2657, 0.513], ["O", 0.5901, 0.3565, 0.0182], ["Sr", 0.9197, 0.8293, 0.9123], ["O", 0.5456, 0.9301, 0.2713], ["O", 0.9728, 0.8895, 0.0844], ["Sr", 0.9302, 0.0751, 0.1089], ["Sr", 0.879, 0.0733, 0.8412], ["O", 0.7186, 0.8594, 0.0605], ["O", 0.0663, 0.7177, 0.8706], ["O", 0.7816, 0.452, 0.4278], ["O", 0.7324, 0.1575, 0.755]]}, "structure_after_r2scan": {"lattice_angstrom": [[12.693, 0.718, 0.129], [0.718, 13.287, -0.386], [0.129, -0.386, 12.95]], "sites_fractional": [["O", 0.1996, 0.2155, 0.6812], ["Sr", 0.4261, 0.6469, 0.3498], ["Sr", 0.2294, 0.861, 0.5556], ["Ba", 0.5781, 0.1197, 0.3852], ["Sr", 0.842, 0.2086, 0.6489], ["Ba", 0.1325, 0.5605, 0.5263], ["Ba", 0.3207, 0.3767, 0.3453], ["Ba", 0.5836, 0.4095, 0.4104], ["O", 0.7224, 0.6858, 0.2406], ["Sr", 0.7177, 0.0414, 0.1233], ["O", 0.0457, 0.2104, 0.206], ["O", 0.8458, 0.1157, 0.0334], ["O", 0.3325, 0.5393, 0.4624], ["Ba", 0.2026, 0.8456, 0.0876], ["Ba", 0.3224, 0.311, 0.9228], ["O", 0.7143, 0.1211, 0.5331], ["O", 0.233, 0.0241, 0.4693], ["O", 0.8119, 0.8919, 0.7925], ["O", 0.5588, 0.1195, 0.0564], ["Ba", 0.315, 0.3576, 0.6313], ["Ba", 0.7094, 0.5185, 0.6274], ["O", 0.3533, 0.5014, 0.9222], ["Sr", 0.2162, 0.1729, 0.1058], ["Sr", 0.0933, 0.0794, 0.6117], ["O", 0.1349, 0.387, 0.4352], ["O", 0.4955, 0.4841, 0.2511], ["O", 0.1455, 0.482, 0.7], ["Ba", 0.8932, 0.7855, 0.6295], ["O", 0.773, 0.8662, 0.5052], ["O", 0.9826, 0.1468, 0.7593], ["Ba", 0.136, 0.1841, 0.3795], ["O", 0.3262, 0.105, 0.9544], ["O", 0.1259, 0.2782, 0.958], ["O", 0.383, 0.7944, 0.4618], ["O", 0.4329, 0.2349, 0.7562], ["Ba", 0.388, 0.5728, 0.1017], ["Ba", 0.8349, 0.2617, 0.2687], ["O", 0.9242, 0.5855, 0.5654], ["O", 0.7261, 0.6204, 0.7871], ["O", 0.9728, 0.188, 0.4956], ["Ba", 0.4281, 0.6233, 0.6011], ["Sr", 0.6993, 0.9915, 0.6589], ["O", 0.3036, 0.3159, 0.1541], ["O", 0.0598, 0.9594, 0.9306], ["Ba", 0.4016, 0.8723, 0.7744], ["Ba", 0.7791, 0.6179, 0.4052], ["Ba", 0.573, 0.8424, 0.4686], ["O", 0.5087, 0.8939, 0.9319], ["O", 0.8665, 0.3826, 0.6837], ["Ba", 0.6831, 0.7901, 0.8926], ["Ba", 0.9249, 0.5648, 0.7647], ["Ba", 0.579, 0.7852, 0.1494], ["O", 0.637, 0.254, 0.2797], ["Ba", 0.4281, 0.9994, 0.0826], ["Ba", 0.8544, 0.8249, 0.235], ["Ba", 0.7893, 0.2819, 0.9532], ["O", 0.5911, 0.628, 0.4743], ["O", 0.5576, 0.6267, 0.0385], ["Ba", 0.8786, 0.0167, 0.4459], ["Sr", 0.9473, 0.387, 0.5073], ["Ba", 0.5358, 0.0952, 0.868], ["Ba", 0.363, 0.095, 0.6078], ["Sr", 0.3333, 0.9187, 0.3232], ["Ba", 0.555, 0.5104, 0.8734], ["Ba", 0.6846, 0.5092, 0.1455], ["Ba", 0.5831, 0.2656, 0.6558], ["Ba", 0.5165, 0.2979, 0.1318], ["O", 0.5204, 0.9559, 0.6535], ["O", 0.236, 0.9761, 0.7162], ["Sr", 0.1655, 0.0967, 0.8584], ["Ba", 0.2116, 0.6059, 0.8263], ["O", 0.5316, 0.4565, 0.6571], ["O", 0.228, 0.0054, 0.1795], ["Ba", 0.0445, 0.3745, 0.1195], ["O", 0.2693, 0.738, 0.7075], ["O", 0.8491, 0.0276, 0.2606], ["O", 0.3575, 0.7554, 0.2006], ["O", 0.8536, 0.3809, 0.1122], ["Ba", 0.0565, 0.3209, 0.7745], ["Sr", 0.1068, 0.8561, 0.7691], ["O", 0.0366, 0.8966, 0.5975], ["O", 0.4384, 0.2556, 0.4826], ["O", 0.6176, 0.3815, 0.9941], ["Sr", 0.9379, 0.8292, 0.9678], ["O", 0.5176, 0.9463, 0.3001], ["O", 0.0185, 0.8399, 0.1336], ["Sr", 0.9939, 0.043, 0.1321], ["Sr", 0.8791, 0.0472, 0.8584], ["O", 0.7629, 0.8592, 0.0676], ["O", 0.0274, 0.7086, 0.8416], ["O", 0.7874, 0.4241, 0.4083], ["O", 0.7179, 0.1464, 0.7792]]}, "run_times": ["r²SCAN and HSE06 on the channel's crystal in our DFT code (8 atoms): 8 s on 16 vCPUs (Intel Xeon).", "melt, quench and vibrations of the glass with PET-MAD, 6 runs (92 atoms): 1,122 to 1,205 s each on 4 vCPUs (AMD EPYC, Intel Xeon).", "r²SCAN relaxation of the glass in our DFT code, 6 runs (92 atoms): 292 to 1,151 s each on 16 vCPUs (AMD EPYC, Intel Xeon).", "levels of the glass in our DFT code, once with HSE06 and twice with dielectric-dependent PBE0, 6 runs (92 atoms): 361 to 1,125 s each on 16 vCPUs (AMD EPYC, Intel Xeon).", "melt and quench of the insulator on the channel with PET-MAD, 10 runs (266 atoms): 1,106 to 1,861 s each on 16 vCPUs (AMD EPYC).", "r²SCAN relaxation of the stack in our DFT code, 10 runs (362 atoms): 361 to 1,003 s each on 16 vCPUs (Intel Xeon)."]}